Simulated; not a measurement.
{"formula": "AlTaCl8", "space_group": "Cmcm", "property": "electric field gradients and quadrupole couplings", "method": {"name": "r²SCAN+rVV10", "program": "dft", "known_error": "In our tests on 74 crystals, 83 quadrupole couplings of various elements lay typically 10% from the measured ones, and within 25% four times in five, though small ones can be far off."}, "notes": ["The gradients are for atoms at rest. Vzz is the tensor's principal value of largest size. A coupling is the size of eQVzz/h, for the isotope's tabulated quadrupole moment Q (Stone, IAEA, INDC(NDS)-0833, 2021). A site's number counts its element's sites in the structure's order.", "Spin–orbit coupling is left out, which can move the gradients at and beside Ta. In our tests it moved some heavy elements' by next to nothing, and Bi's in Bi₂Se₃ by over half.", "The remaining notes are on the crystal's structure and ground state.", "In a crystal of molecules, the gap in r²SCAN+rVV10 was typically 35 to 45% narrower than by G₀W₀ in our tests."], "caution": "Some of these results are doubtful; see the notes after them.", "structure": {"cell": {"a": 7.699, "b": 17.07, "c": 8.136}, "sites": [["Al", "4c", 0, 0.1847, 0.25], ["Ta", "4c", 0, 0.3905, 0.25], ["Cl", "8f", 0, 0.1194, 0.0323], ["Cl", "8f", 0, 0.3699, 0.5303], ["Cl", "8g", 0.2145, 0.2712, 0.25], ["Cl", "8g", 0.2244, 0.4739, 0.25]], "relaxed_in": "r²SCAN+rVV10", "starting_structure": "a calculated one, made by putting other elements into a structure from the Materials Project or the Crystallography Open Database and relaxing it with the learned potential PET-OMat"}, "values": {"sites": {"Al": {"Vzz_1e21_V_per_m2": 2.62, "asymmetry": 0.98, "isotope": "27Al", "quadrupole_coupling_size_MHz": 9.29, "highest_NQR_line_MHz": 2.46}, "Ta": {"Vzz_1e21_V_per_m2": -24.7, "asymmetry": 0.5, "isotope": "181Ta", "quadrupole_coupling_size_MHz": 1891, "highest_NQR_line_MHz": 395}, "Cl1": {"Vzz_1e21_V_per_m2": 12.4, "asymmetry": 0.08, "Vzz_axis": "towards a neighbouring Al", "isotope": "35Cl", "quadrupole_coupling_size_MHz": 24.6, "highest_NQR_line_MHz": 12.3}, "Cl2": {"Vzz_1e21_V_per_m2": 8.47, "asymmetry": 0.05, "Vzz_axis": "along c (towards a neighbouring Ta)", "isotope": "35Cl", "quadrupole_coupling_size_MHz": 16.7, "highest_NQR_line_MHz": 8.37}, "Cl3": {"Vzz_1e21_V_per_m2": -13.1, "asymmetry": 0.29, "Vzz_axis": "along c", "isotope": "35Cl", "quadrupole_coupling_size_MHz": 26.0, "highest_NQR_line_MHz": 13.2}, "Cl4": {"Vzz_1e21_V_per_m2": 6.95, "asymmetry": 0.55, "Vzz_axis": "towards a neighbouring Ta", "isotope": "35Cl", "quadrupole_coupling_size_MHz": 13.7, "highest_NQR_line_MHz": 7.2}}}, "ground_state": {"method": "r²SCAN+rVV10", "program": "dft", "energy_above_hull_meV_per_atom": 23, "magnetic_order": "none"}, "notes_on_the_results": {"notes": ["By Löwdin's projections, Cl1's p orbital along the axis of Vzz holds 1.69 electrons, and the two across it 1.90 each on average; Cl2's p orbital along the axis of Vzz holds 1.67 electrons, and the two across it 1.82 each on average; Cl3's p orbital along the axis of Vzz holds 1.92 electrons, and the two across it 1.73 each on average. These counts move charge from anions to cations, so they compare only between sites with like neighbours, and to about 0.03 electron. In our tests such counts followed large changes of a gradient, but not always those of about 10%.", "Where the asymmetry is near 1, Vzz's sign and axis say little."]}, "run_times": {"this_property": ["r²SCAN+rVV10 single point with electric field gradients (20 atoms, 90 k-points): 15 s on 16 vCPUs (Intel Xeon).", "r²SCAN+rVV10 single point (20 atoms, 90 k-points): 23 s on 16 vCPUs (Intel Xeon).", "Together these used 10 vCPU-minutes."]}}